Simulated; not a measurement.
{"material": "amorphous SiO₂/largely crystalline HfO₂ with an oxide layer of 75% Al and 25% Ca", "family": "dipole layers between amorphous silica and largely crystalline hafnia", "design": {"dopant": "Ca", "codopant": "Al", "share": 75}, "added_cations_1e14_per_cm2": {"Al": 5.44, "Ca": 1.81}, "method": "Learned potentials made this structure. NEP89 quenched the two films, and PET-MAD relaxed them, and then, with every mass set to 25 u, melted the middle of the stack at 5000 K, held it at 3200 K for 4.5 ps, cooled it to 1400 K in 9 ps and then to 100 K, and relaxed it. r²SCAN at 500 eV (PAW, Γ point, dipole correction) then relaxed it for up to 12 steps, towards 0.12 eV/Å. Atoms tagged 0 stayed where the potentials put them, and those tagged 2 moved as one body. The undoped stacks' and crystalline oxides' values were calculated beforehand in the DFT code, with the same PAW files. A threshold shift is the vacuum step of a blank, which is the same stack with a layer of HfO₂, less this stack's.", "check_against_measurements": "This method missed its check: for six elements, differences between mean shifts were 0.32 V off, where 0.25 was allowed and predicting no change gives 0.44. That supports a large change's direction, and not its size. The other quantities are unchecked. Measured with Al alone, in other stacks: +40 mV for each 10¹⁴/cm² (Suarez-Segovia et al., IEEE Electron Device Letters), and +0.12 V for 0.56 nm of its oxide (Zheng et al., IEEE Transactions on Electron Devices, 2022). No measured shift was compared for Ca.", "limits": "There is no silicon channel, gate metal or fixed charge, and the layer was put at the interface by hand. The potentials have no explicit long-range electrostatics. PET-MAD's energies favour large dipoles more than r²SCAN's do, so it probably exaggerates differences between layers. The slab's free faces can set its gap. The melt's height is fixed by an assumed volume for each oxide, which the added thickness mostly repeats.", "note": "This is one small glass. Its step scatters from glass to glass by 0.6 to 1.2 V, depending on the layer, so only the mean of many is a prediction. A state's shares are as the DFT code divides it among the atoms, and another division would give other shares.", "zero_of_the_shifts": "The blank only adds HfO₂ to HfO₂, which should shift nothing, yet its vacuum step lies 0.26 ± 0.05 V from that of the stack with no layer, for an unknown cause. So the zero of these shifts is unsure by about that much, and those from the blank were mostly more negative than the measured ones. This layer's mean shift is negative from the blank and positive from the stack with no layer, so the calculation doesn't show which way it moves a threshold.", "threshold_shift_of_all_cells_V": {"mean": -0.211, "standard_error": 0.076, "cells": 126, "mean_from_the_stack_with_no_layer": 0.06}, "r2SCAN": {"vacuum_step_hafnia_less_silica_eV": -1.648, "slab_gap_eV": 4.509, "highest_filled_state_shares": {"O": 0.95, "Si": 0.03, "Hf": 0.0, "Al": 0.0, "Ca": 0.02}, "lowest_empty_state_shares": {"O": 0.41, "Si": 0.0, "Hf": 0.59, "Al": 0.0, "Ca": 0.0}, "threshold_shift_V": -0.355, "largest_force_left_eV_per_angstrom": 0.107, "dopants": {"Al": {"effective_coordination_number": 4.11, "oxygen_bond_angstrom": 1.798, "share_of_its_oxygens_on_Si": 0.75, "share_of_its_oxygens_on_Hf": 0.25}, "Ca": {"effective_coordination_number": 4.84, "oxygen_bond_angstrom": 2.355, "share_of_its_oxygens_on_Si": 1.0, "share_of_its_oxygens_on_Hf": 0.27}}, "Si_O_Si_bridges": 36, "oxygens_on_one_Si": 25, "O_O_bonds": 0}, "structure_from_the_learned_potentials": {"cell_angstrom": [10.5, 10.5, 29.0], "elements": "O O Si O Si Si Si O O O O Si O O O O O O O Si O Si O Si O Si Si O O Si O Si O O O O O Si O O Si O Si Si O O Si O O O O Si Si O O O Si O Si O O O O O O O O Si O Si Si O Hf O O Hf O Hf O O Hf O Hf O O O O O Hf Hf O O Hf O O O O Hf O O Hf O O O O O O O Hf Hf O O O O Hf O Hf O Hf Hf O O Hf Hf Hf O O Hf O O Hf O Hf O O O O Hf O Hf O O O O O O O O O O Al Al Ca O Al Al O O O Al Ca O Al", "tags": "0111000110110110100101010110110110111100010001011111101100011000100111012211111112222121122112112121121111221221212222211222112122222111221121211111111111111111111", "positions_angstrom": [[1.367, 3.552, 9.118], [1.602, 2.092, 11.445], [6.815, 5.019, 9.662], [0.692, 4.73, 11.4], [2.68, 0.043, 7.323], [1.785, 3.06, 7.622], [7.221, 2.867, 6.007], [8.427, 0.45, 14.5], [0.676, 9.328, 15.156], [1.906, 1.447, 7.555], [5.435, 3.015, 11.643], [5.218, 9.854, 12.556], [5.672, 4.278, 8.71], [8.963, 7.8, 15.299], [3.806, 10.444, 12.129], [3.459, 10.0, 8.669], [8.33, 9.04, 17.278], [0.466, 3.497, 6.696], [2.461, 7.602, 8.648], [5.936, 2.177, 16.641], [6.526, 1.433, 5.605], [7.548, 7.803, 16.518], [8.234, 2.994, 7.359], [7.575, 10.167, 10.582], [9.153, 5.465, 6.629], [5.743, 7.152, 14.322], [0.927, 5.591, 15.12], [6.089, 9.77, 6.839], [7.438, 1.269, 10.681], [7.216, 1.348, 14.069], [8.081, 5.749, 8.947], [0.116, 9.014, 10.944], [6.676, 2.342, 15.235], [5.876, 3.805, 6.219], [3.669, 3.625, 13.582], [0.481, 7.452, 11.296], [6.089, 6.113, 10.582], [1.646, 3.536, 10.727], [10.291, 7.312, 7.942], [7.688, 7.738, 7.417], [4.943, 3.433, 7.53], [6.329, 9.542, 11.4], [8.811, 6.591, 7.75], [9.366, 3.856, 6.476], [3.839, 0.305, 6.175], [3.848, 8.08, 10.746], [5.399, 0.698, 6.572], [3.194, 4.02, 10.865], [8.989, 9.467, 11.155], [6.352, 8.334, 15.345], [3.245, 1.043, 18.708], [0.372, 6.1, 12.228], [7.023, 2.655, 11.434], [5.242, 8.067, 8.629], [1.025, 6.828, 16.122], [9.468, 6.349, 12.946], [3.756, 8.474, 9.201], [8.5, 3.417, 5.087], [6.584, 8.789, 8.007], [7.57, 3.882, 10.565], [1.521, 6.033, 13.529], [1.533, 9.385, 7.026], [3.312, 3.668, 7.32], [7.314, 9.8, 9.056], [5.943, 0.346, 13.615], [0.505, 9.265, 9.419], [5.182, 1.82, 7.762], [2.012, 10.242, 15.245], [1.884, 0.686, 16.566], [4.228, 3.973, 12.093], [1.046, 8.33, 8.205], [0.866, 9.931, 12.028], [8.392, 9.668, 22.379], [4.894, 0.603, 23.906], [5.002, 6.816, 19.78], [1.383, 0.207, 18.5], [0.364, 8.97, 17.946], [4.64, 5.077, 18.32], [3.598, 9.155, 18.183], [4.774, 9.341, 20.366], [10.055, 2.694, 19.782], [10.139, 5.536, 22.097], [1.387, 4.417, 22.383], [3.142, 0.28, 22.094], [3.14, 5.527, 22.088], [8.491, 9.455, 20.065], [10.142, 0.285, 22.086], [8.457, 4.177, 20.242], [1.349, 5.37, 18.63], [6.642, 7.003, 23.479], [1.39, 0.602, 23.907], [10.033, 1.101, 18.285], [8.198, 0.252, 18.48], [1.387, 3.044, 23.857], [3.088, 6.417, 18.216], [2.229, 4.673, 15.439], [4.886, 3.045, 23.861], [8.527, 5.367, 18.427], [3.139, 3.001, 21.901], [6.985, 6.219, 13.993], [6.68, 2.962, 19.792], [8.389, 5.856, 23.913], [2.872, 3.902, 18.244], [1.432, 9.4, 20.18], [1.402, 6.854, 20.063], [1.354, 4.175, 20.275], [10.14, 8.259, 21.9], [6.64, 8.257, 21.896], [6.525, 8.141, 19.642], [10.141, 7.006, 23.485], [4.891, 5.854, 23.902], [6.636, 4.594, 18.499], [10.142, 3.009, 21.899], [2.125, 0.849, 14.06], [3.142, 7.0, 23.476], [3.141, 8.253, 21.892], [10.142, 1.752, 23.481], [6.642, 0.284, 22.089], [6.642, 1.75, 23.484], [3.1, 2.688, 19.854], [10.149, 4.042, 18.249], [8.392, 0.602, 23.907], [1.391, 9.667, 22.378], [3.141, 1.75, 23.485], [10.209, 8.034, 19.704], [4.726, 4.156, 20.134], [8.39, 8.297, 23.852], [3.208, 7.866, 19.757], [4.89, 8.295, 23.85], [8.393, 3.044, 23.854], [4.89, 4.412, 22.382], [6.642, 5.532, 22.091], [8.391, 4.419, 22.384], [8.253, 1.656, 20.024], [6.205, 10.023, 18.507], [9.956, 4.976, 15.081], [1.393, 8.296, 23.851], [4.892, 9.666, 22.378], [1.288, 1.669, 19.999], [4.856, 9.31, 16.646], [1.393, 5.855, 23.908], [8.184, 6.956, 19.662], [6.636, 3.005, 21.903], [5.032, 0.804, 16.514], [7.613, 2.435, 12.911], [5.113, 1.689, 20.046], [6.162, 7.7, 17.602], [5.218, 8.121, 13.022], [10.19, 6.57, 18.281], [7.899, 6.18, 16.631], [4.695, 0.185, 19.218], [2.163, 0.643, 12.299], [9.51, 9.385, 13.639], [7.021, 1.965, 17.856], [4.936, 6.982, 11.494], [3.337, 5.347, 14.106], [4.306, 5.627, 12.466], [3.382, 9.339, 15.343], [4.942, 3.431, 16.89], [10.47, 8.21, 16.361], [3.031, 2.551, 15.665], [4.456, 6.427, 14.968], [8.682, 6.107, 14.535]]}, "structure_after_r2SCAN": {"cell_angstrom": [10.5, 10.5, 29.0], "elements": "O O Si O Si Si Si O O O O Si O O O O O O O Si O Si O Si O Si Si O O Si O Si O O O O O Si O O Si O Si Si O O Si O O O O Si Si O O O Si O Si O O O O O O O O Si O Si Si O Hf O O Hf O Hf O O Hf O Hf O O O O O Hf Hf O O Hf O O O O Hf O O Hf O O O O O O O Hf Hf O O O O Hf O Hf O Hf Hf O O Hf Hf Hf O O Hf O O Hf O Hf O O O O Hf O Hf O O O O O O O O O O Al Al Ca O Al Al O O O Al Ca O Al", "tags": "0111000110110110100101010110110110111100010001011111101100011000100111012211111112222121122112112121121111221221212222211222112122222111221121211111111111111111111", "positions_angstrom": [[1.367, 3.552, 9.118], [1.533, 2.133, 11.468], [6.802, 5.032, 9.672], [0.647, 4.775, 11.41], [2.68, 0.043, 7.323], [1.785, 3.06, 7.622], [7.221, 2.867, 6.007], [8.238, 0.463, 14.63], [0.53, 9.305, 15.156], [1.906, 1.447, 7.555], [5.381, 3.036, 11.688], [5.123, 9.883, 12.55], [5.672, 4.278, 8.71], [8.796, 7.865, 15.385], [3.704, 10.469, 12.136], [3.459, 10.0, 8.669], [8.022, 9.112, 17.384], [0.466, 3.497, 6.696], [2.461, 7.602, 8.648], [5.682, 2.273, 16.658], [6.526, 1.433, 5.605], [7.32, 7.867, 16.576], [8.234, 2.994, 7.359], [7.518, 10.202, 10.582], [9.153, 5.465, 6.629], [5.608, 7.212, 14.342], [0.797, 5.647, 15.137], [6.089, 9.77, 6.839], [7.392, 1.305, 10.686], [7.06, 1.377, 14.133], [8.081, 5.749, 8.947], [0.06, 9.045, 10.94], [6.449, 2.392, 15.253], [5.876, 3.805, 6.219], [3.55, 3.652, 13.587], [0.41, 7.483, 11.29], [6.063, 6.133, 10.578], [1.599, 3.568, 10.735], [10.291, 7.312, 7.942], [7.688, 7.738, 7.417], [4.943, 3.433, 7.53], [6.262, 9.6, 11.408], [8.811, 6.591, 7.75], [9.366, 3.856, 6.476], [3.839, 0.305, 6.175], [3.837, 8.099, 10.747], [5.399, 0.698, 6.572], [3.15, 4.035, 10.873], [8.929, 9.499, 11.155], [6.168, 8.395, 15.381], [2.926, 1.154, 18.749], [0.285, 6.148, 12.234], [6.97, 2.673, 11.475], [5.242, 8.067, 8.629], [0.876, 6.839, 16.202], [9.381, 6.424, 12.957], [3.756, 8.474, 9.201], [8.5, 3.417, 5.087], [6.584, 8.789, 8.007], [7.529, 3.908, 10.618], [1.41, 6.099, 13.553], [1.533, 9.385, 7.026], [3.312, 3.668, 7.32], [7.314, 9.8, 9.056], [5.814, 0.375, 13.629], [0.505, 9.265, 9.419], [5.182, 1.82, 7.762], [1.831, 10.265, 15.269], [1.621, 0.712, 16.578], [4.161, 3.99, 12.117], [1.046, 8.33, 8.205], [0.782, 9.968, 12.033], [8.072, 9.793, 22.42], [4.574, 0.728, 23.947], [4.712, 6.952, 19.843], [1.072, 0.325, 18.528], [0.106, 9.068, 17.956], [4.352, 5.187, 18.364], [3.351, 9.259, 18.213], [4.457, 9.481, 20.405], [9.75, 2.802, 19.829], [9.819, 5.66, 22.138], [1.067, 4.541, 22.424], [2.822, 0.405, 22.135], [2.82, 5.652, 22.129], [8.186, 9.578, 20.12], [9.822, 0.41, 22.127], [8.152, 4.286, 20.288], [1.055, 5.496, 18.673], [6.322, 7.128, 23.52], [1.07, 0.727, 23.948], [9.731, 1.214, 18.325], [7.909, 0.366, 18.518], [1.067, 3.169, 23.898], [2.808, 6.534, 18.292], [2.093, 4.718, 15.424], [4.567, 3.17, 23.902], [8.234, 5.477, 18.491], [2.819, 3.126, 21.942], [6.866, 6.3, 14.007], [6.376, 3.068, 19.835], [8.069, 5.98, 23.954], [2.572, 4.013, 18.273], [1.114, 9.532, 20.208], [1.088, 6.986, 20.093], [1.053, 4.299, 20.315], [9.82, 8.383, 21.941], [6.321, 8.382, 21.937], [6.235, 8.259, 19.693], [9.821, 7.13, 23.526], [4.571, 5.979, 23.943], [6.336, 4.719, 18.565], [9.822, 3.134, 21.94], [1.972, 0.868, 14.083], [2.822, 7.125, 23.517], [2.821, 8.378, 21.933], [9.822, 1.877, 23.522], [6.323, 0.409, 22.13], [6.322, 1.875, 23.525], [2.79, 2.804, 19.892], [9.848, 4.158, 18.305], [8.072, 0.727, 23.948], [1.071, 9.792, 22.419], [2.821, 1.875, 23.526], [9.902, 8.158, 19.731], [4.411, 4.277, 20.174], [8.07, 8.422, 23.893], [2.916, 7.991, 19.803], [4.57, 8.42, 23.891], [8.073, 3.169, 23.896], [4.57, 4.537, 22.423], [6.322, 5.656, 22.132], [8.071, 4.544, 22.425], [7.941, 1.762, 20.071], [5.91, 10.128, 18.55], [9.811, 5.064, 15.096], [1.073, 8.42, 23.892], [4.572, 9.791, 22.419], [0.978, 1.791, 20.037], [4.652, 9.385, 16.712], [1.073, 5.979, 23.949], [7.894, 7.072, 19.716], [6.316, 3.13, 21.944], [4.764, 0.905, 16.552], [7.537, 2.421, 12.959], [4.806, 1.808, 20.049], [5.884, 7.767, 17.641], [5.136, 8.162, 13.015], [9.888, 6.697, 18.299], [7.644, 6.248, 16.68], [4.385, 0.3, 19.224], [2.069, 0.676, 12.321], [9.37, 9.465, 13.666], [6.756, 2.079, 17.885], [4.902, 6.984, 11.501], [3.216, 5.371, 14.099], [4.246, 5.643, 12.47], [3.202, 9.375, 15.388], [4.692, 3.529, 16.913], [10.318, 8.229, 16.401], [2.801, 2.579, 15.696], [4.309, 6.482, 14.952], [8.556, 6.206, 14.541]]}, "run_times": ["melt and quench of 2 cells with the learned potential PET-MAD, 64 runs (163 atoms): 1,989 to 5,285 s each on 4 vCPUs (AMD EPYC, Intel Xeon).", "r²SCAN relaxation, 127 runs (163 atoms): 100 to 832 s each on 16 vCPUs (AMD EPYC, Intel Xeon).", "HSE06 single point, 4 runs (163 atoms): 403 to 799 s each on 16 vCPUs (AMD EPYC, Intel Xeon)."]}